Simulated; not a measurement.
{"material": "Fm-3m NbN(100) on Im-3m Ra(110)", "family": "joints between two conductors", "design": {"substrate": "Ra", "film": "NbN", "fit": 1}, "method": "One abrupt interface between two stoichiometric slabs in vacuum, at 0 K, with the film strained to the substrate. Indices are on the axes of each space group's standard setting. Each crystal was relaxed beforehand in r²SCAN+rVV10 in VASP. The learned potential PET-MAD ranked its faces and endings, and with D3 chose the arrangement, and but for magnetic metals and some other magnets set the film's thinning and inner displacements and each slab's far face, which DFT holds as they are. r²SCAN+rVV10 in our DFT code (PAW, 480 eV, dipole correction) relaxed up to 6 Å on each side of the interface, and the same atoms of each slab alone, for up to three pairs of endings. The values are those of the pair with the highest work of separation less the cost of its two cuts, which is the potential's less what the bare slabs gain in DFT.", "check_against_measurements": {"summary": "The works were compared with published values for 30 pairs. The 6 pairs of solid elements, whose values rest on estimated surface energies, were 0.27 J/m² off (root mean square), but the 24 of a metal on a carbide, nitride or boride, mostly measured as liquid drops and then raised by 28% (the median by which the solid metals' calculated surface energies exceed their liquids' measured surface tensions), were 1.3 J/m² too high on average, and their differences hardly beat predicting none (1.15 against 1.26 J/m²). The work functions of 41 faces, nearly all of elements, were 0.31 eV off, and 0.11 eV too low on average. Works between other compounds, and the distance, are unchecked. About a fifth of the library was added after this comparison: most of its magnets, ordered alloys and semimetals, every crystal of over 24 atoms, and those with Pr, Nd or a noble gas.", "properties": {"work of separation": {"bar": "missed, with an error in a change of 1.18 J/m², against a bar of 0.45 and 1.44 for predicting no change", "least_change_taken_as_resolved": "1.45 J/m²"}, "contact potential": {"bar": "missed, with an error in a change of 0.41 eV, against a bar of 0.30 and 0.82 for predicting no change", "least_change_taken_as_resolved": "0.45 eV"}}}, "warnings": ["Nothing tests how far the two crystals would react in time, or whether this interface could be grown. Other faces, endings or oxygen contents can give very different values."], "substrate": {"formula": "Ra", "space_group": "Im-3m", "lattice_lengths_A": [5.197, 5.197, 5.197], "face": "(110)", "cells_in_the_ending": 1, "outer_planes_before_relaxing": "Ra, Ra at 3.7 Å", "bare_work_function_eV": 2.35}, "film": {"formula": "NbN", "space_group": "Fm-3m", "lattice_lengths_A": [4.404, 4.404, 4.404], "face": "(100)", "cells_in_the_ending": 1, "outer_planes_before_relaxing": "NbN, NbN at 2.2 Å", "on_the_relaxed_bare_face": "each element's outermost atom lies at a depth of 0.0 Å for N and 0.3 Å for Nb", "note": "The lattice lengths are the unstrained crystal's, and the bare levels the strained film's.", "bare_work_function_eV": 3.17}, "fit": "6 cells of NbN(100) on 3 of Ra(110), with [001] along [1-1-1], in 57.3 Å² and 84 atoms; the film is strained by +2.2% and −3.7% in the plane and +0.6% along its normal", "values": {"work_of_separation_J_per_m2": 0.99, "shortest_distance_across_A": 2.87, "contact_potential_eV": 0.82}, "standard_errors": {}, "definitions": {"work_of_separation_J_per_m2": "The energy to part the interface into two relaxed slabs, with the film still strained.", "shortest_distance_across_A": "The shortest distance between an atom of the substrate and one of the film.", "contact_potential_eV": "The film's work function less the substrate's, on the bare faces that join."}, "search": ["the learned potential PET-MAD, with D3's dispersion, relaxed 32 placings, and has a work of separation of 0.91 J/m² for this one", "NbN ends, before relaxing and in one cell of its face, in NbN, NbN at 2.2 Å"], "other_endings": [], "bonding": "shortest distance across 2.87 Å (N–Ra, the film's atom first); contacts within 1.17 times their covalent radii and 0.7 Å of both atoms' shortest: N–Ra 5.2 per nm² at 2.87–2.92 Å, Nb–Ra 1.7 per nm² at 3.39 Å", "structure": {"cell_A": [[4.501, 0.0, 0.0], [0.0, 12.73, 0.0], [0.0, 0.0, 40.32]], "symbols": "Ra Ra Ra Ra Ra Ra Ra Ra Ra Ra Ra Ra Nb N Nb N Nb N Nb N Nb N Nb N Nb N Nb N Nb N Nb N Nb N Nb N Nb N Nb N Nb N Nb N Nb N Nb N Nb N Nb N Nb N Nb N Nb N Nb N Nb N Nb N Nb N Nb N Nb N Nb N Nb N Nb N Nb N Nb N Nb N Nb N", "substrate_atoms": 12, "positions_from_the_learned_potential_A": [[1.56, 2.12, 7.41], [0.0, -0.0, 11.32], [1.48, 1.99, 14.98], [0.26, 0.03, 18.67], [0.06, 6.36, 7.41], [3.0, 4.24, 11.32], [4.46, 6.22, 15.06], [2.56, 4.06, 18.56], [3.06, 10.6, 7.41], [1.5, 8.49, 11.32], [3.49, 10.59, 15.08], [1.95, 8.52, 18.54], [0.03, 2.09, 32.62], [2.28, 2.09, 32.91], [2.28, 2.09, 30.7], [0.03, 2.09, 30.49], [0.02, 2.09, 28.32], [2.27, 2.08, 28.33], [2.44, 2.1, 26.22], [0.18, 2.1, 26.05], [0.16, 2.1, 23.79], [2.4, 2.09, 23.97], [2.27, 2.07, 21.82], [0.02, 2.09, 21.53], [0.03, 6.33, 32.62], [2.28, 6.33, 32.91], [2.28, 6.33, 30.7], [0.03, 6.33, 30.49], [0.02, 6.33, 28.32], [2.27, 6.33, 28.33], [2.44, 6.34, 26.22], [0.17, 6.34, 26.04], [0.15, 6.34, 23.79], [2.4, 6.34, 23.97], [2.26, 6.34, 21.82], [0.01, 6.34, 21.51], [2.28, 4.21, 32.62], [0.03, 4.21, 32.91], [0.03, 4.21, 30.7], [2.28, 4.21, 30.49], [2.27, 4.21, 28.32], [0.02, 4.21, 28.33], [4.36, 4.22, 26.22], [2.13, 4.22, 26.03], [2.15, 4.21, 23.77], [4.4, 4.22, 23.98], [0.06, 4.23, 21.83], [2.3, 4.2, 21.48], [0.03, 10.57, 32.62], [2.28, 10.57, 32.91], [2.28, 10.57, 30.7], [0.03, 10.57, 30.49], [0.02, 10.57, 28.32], [2.27, 10.57, 28.33], [2.44, 10.58, 26.22], [0.18, 10.58, 26.05], [0.15, 10.57, 23.79], [2.4, 10.58, 23.97], [2.27, 10.6, 21.81], [0.01, 10.59, 21.53], [2.28, 8.45, 32.62], [0.03, 8.45, 32.91], [0.03, 8.45, 30.7], [2.28, 8.45, 30.49], [2.27, 8.45, 28.32], [0.02, 8.45, 28.33], [4.36, 8.46, 26.22], [2.13, 8.46, 26.02], [2.15, 8.46, 23.76], [4.4, 8.46, 23.97], [4.5, 8.45, 21.83], [2.24, 8.46, 21.46], [2.28, 12.7, 32.62], [0.03, 12.7, 32.91], [0.03, 12.7, 30.7], [2.28, 12.69, 30.49], [2.27, 12.69, 28.32], [0.02, 12.69, 28.33], [4.36, 12.71, 26.23], [2.12, 12.7, 26.05], [2.15, 12.7, 23.79], [4.39, 12.7, 24.01], [0.01, 12.7, 21.91], [2.26, 12.7, 21.52]], "relaxed_positions_A": [[1.56, 2.12, 7.41], [0.0, 0.0, 11.32], [1.24, 2.12, 15.07], [-1.13, 0.06, 18.82], [0.06, 6.36, 7.41], [3.0, 4.24, 11.32], [4.51, 6.42, 14.97], [2.93, 4.4, 18.75], [3.06, 10.6, 7.41], [1.5, 8.49, 11.32], [3.01, 10.63, 14.92], [1.69, 8.59, 18.72], [-0.11, 2.09, 32.68], [2.14, 2.09, 32.97], [2.15, 2.09, 30.76], [-0.1, 2.08, 30.55], [-0.12, 2.08, 28.39], [2.13, 2.08, 28.39], [2.41, 2.08, 26.28], [0.14, 2.08, 26.13], [0.06, 2.09, 23.92], [2.32, 2.09, 24.0], [2.19, 2.08, 21.88], [-0.03, 2.07, 21.55], [-0.11, 6.33, 32.68], [2.14, 6.33, 32.97], [2.15, 6.33, 30.76], [-0.1, 6.33, 30.55], [-0.12, 6.33, 28.39], [2.13, 6.33, 28.39], [2.41, 6.32, 26.28], [0.14, 6.33, 26.14], [0.06, 6.33, 23.92], [2.31, 6.34, 24.01], [2.17, 6.32, 21.89], [-0.08, 6.31, 21.58], [2.14, 4.21, 32.68], [-0.11, 4.21, 32.97], [-0.1, 4.21, 30.76], [2.15, 4.21, 30.55], [2.13, 4.21, 28.39], [-0.12, 4.2, 28.39], [4.34, 4.2, 26.25], [2.11, 4.2, 26.11], [2.05, 4.22, 23.86], [4.3, 4.22, 24.01], [0.1, 4.19, 21.92], [2.28, 4.2, 21.54], [-0.11, 10.57, 32.68], [2.14, 10.57, 32.97], [2.15, 10.57, 30.76], [-0.1, 10.57, 30.55], [-0.12, 10.57, 28.39], [2.13, 10.57, 28.39], [2.41, 10.57, 26.28], [0.14, 10.57, 26.14], [0.06, 10.55, 23.92], [2.31, 10.56, 24.01], [2.21, 10.61, 21.89], [-0.05, 10.59, 21.56], [2.14, 8.45, 32.68], [-0.11, 8.45, 32.97], [-0.1, 8.45, 30.76], [2.15, 8.45, 30.55], [2.13, 8.45, 28.39], [-0.12, 8.45, 28.39], [4.34, 8.45, 26.25], [2.11, 8.45, 26.12], [2.02, 8.45, 23.86], [4.28, 8.44, 24.0], [4.47, 8.46, 21.91], [2.2, 8.46, 21.54], [2.14, 12.69, 32.68], [-0.11, 12.69, 32.97], [-0.1, 12.69, 30.76], [2.15, 12.69, 30.55], [2.13, 12.69, 28.39], [-0.12, 12.69, 28.39], [4.34, 12.7, 26.26], [2.1, 12.69, 26.12], [2.06, 12.69, 23.88], [4.31, 12.69, 24.03], [0.15, 12.7, 21.95], [2.31, 12.7, 21.54]], "largest_force_eV_per_A": 0.04}, "run_times": ["structure search with the learned potential PET-MAD and D3 (84 atoms): 112 s on 16 vCPUs (Intel Xeon).", "r²SCAN+rVV10 relaxation of a slab in our DFT code, 3 runs (12 to 84 atoms): 66 to 2,334 s each on 16 vCPUs (AMD EPYC).", "r²SCAN+rVV10 single point of a slab in our DFT code, 2 runs (12 to 84 atoms): 38 to 659 s each on 16 vCPUs (AMD EPYC).", "r²SCAN+rVV10 relaxation of a slab in our DFT code (72 atoms): 96 s on 16 vCPUs (AMD EPYC).", "r²SCAN+rVV10 single point of a slab in our DFT code (72 atoms): 182 s on 16 vCPUs (Intel Xeon)."]}